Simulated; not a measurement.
{"formula": "Y2OS", "space_group": "P4/nmm", "property": "optical response and colour of a metal", "method": {"name": "r²SCAN", "program": "dft", "known_error": "In our tests on 21 metals, its reflectance near 633 nm missed the measured one by 4 percentage points in the median, but by 19 to 28 in copper, TiN and AuAl₂, and in an earlier test by 38 in VN."}, "notes": ["The spectrum is that of independent particles, without local fields or spin–orbit coupling. The free electrons' damping isn't calculated, but taken as 0.1 eV. The transitions between bands are smeared by 0.1 eV, and their lifetimes, which would smooth peaks and dips, are left out.", "A reflectance is a flat surface's at normal incidence, and the colour is that of its mirror reflection in daylight. They and ε are means over polarisations. The film is free-standing and has that mean ε, and the sunlight is AM1.5G. The sphere is far smaller than the wavelength, and a value for a range is a mean over photon energy. The dip is the lowest clear local minimum from 390 to 750 nm, and its place is only rough."], "caution": "Some of these results are doubtful; see the notes after them.", "structure": {"origin_choice": 2, "cell": {"a": 3.896, "c": 10.857}, "sites": [["Y", "2c", 0.25, 0.25, 0.0992], ["Y", "2c", 0.25, 0.25, 0.6127], ["O", "2a", 0.75, 0.25, 0], ["S", "2c", 0.25, 0.25, 0.3626]], "relaxed_in": "r²SCAN", "starting_structure": "a calculated one from the Alexandria database"}, "values": {"unscreened_plasma_energy_of_free_electrons_eV": null, "polarisation_of_plasmon_and_onset": "none, as they are those of the mean ε", "lowest_plasmon_eV": null, "interband_onset_eV": null, "reflectance_percent": {"450 nm": 44, "550 nm": 35, "633 nm": 46, "650 nm": 50}, "permittivity_at_633_nm": {"ε1": -2.6, "ε2": 6.3}, "dip_in_reflectance": {"wavelength_nm": 570, "reflectance_percent": 33}, "interband_ε2": {"0.5 eV": 21, "0.75 eV": 46, "1 eV": 21, "1.25 eV": 20, "1.5 eV": 21, "2 eV": 5.9, "3 eV": 3.7, "5 eV": 2.6}, "plasmonic_quality_−ε1/ε2_at_633_nm": 0.42, "colour_CIELAB": {"L*": 67, "a*": 6, "b*": -7, "C*": 10}, "sunlight_absorbed_by_an_opaque_piece_percent": 51, "daylight_through_a_10_nm_film_percent": 55, "width_of_hyperbolic_range_eV": 0.0, "absorption_of_a_small_sphere_in_water_um2_per_um3": {"400 to 700 nm": 35, "700 to 1350 nm": 7.8}, "mean_interband_ε2_from_800_to_2500_nm": 28}, "ground_state": {"method": "r²SCAN", "program": "dft", "energy_above_hull_meV_per_atom": 90, "magnetic_order": "none"}, "notes_on_the_results": {"notes": ["In this method it is a semimetal, whose few free carriers depend on how the Fermi level is smeared. Their plasma energy comes out about 1.5 eV (1.1 across c and 2.0 along c), which is too rough to count as a value, and the plasmon gets none either.", "Up to 8 eV, the mean ε₂ of the transitions between bands has local peaks of 49 at 0.7 eV, 26 at 1.4 eV, 10 at 2.7 eV and 3.2 at 4.2 eV. It is already over 1 at 0.3 eV, the lowest energy that is looked at, so no onset is given.", "At 633 nm, by axis, ε is −3.7 + 6.4i across c and −0.57 + 5.9i along c. Depending on the polarisation, it reflects 51% across c and 36% along c, a contrast of 15 points.", "Between 0.5 and 5 eV, a small sphere of it in water absorbs with its most prominent peak at 3.04 eV, where its cross-section for each volume is 58 μm² per μm³ and ε is −5.2 + 5.0i for the polarisation that absorbs most. The sphere's plasmon needs ε₁ near −3.5 and a small ε₂.", "From 2.01 eV to 2.76 eV, ε₁ is negative for one polarisation and positive for another, and that is the widest of several such stretches. But to count as hyperbolic it has to be larger in size than ε₂ in both, and no such range is 0.05 eV wide. Within that stretch it comes nearest at 2.69 eV, where ε is −1.7 + 4.5i across c and 7.6 + 20i along c.", "The remaining notes are on the crystal's structure and ground state.", "The ground state's bands, in r²SCAN, touch or overlap only slightly, and that functional can close a real gap."]}, "run_times": {"this_property": ["r²SCAN single point with independent-particle optics (8 atoms, 384 k-points, 192-point k-mesh for the optics, 103 bands, k·p interpolation between the k-points): 52 s on 4 vCPUs (AMD EPYC)."]}}